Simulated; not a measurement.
{"formula": "Ca3PdSb2", "space_group": "Pnma", "property": "band gap", "method": {"name": "HSE06, without phonons or spin–orbit coupling, but for the values that name the coupling", "program": "dft", "known_error": "In our tests on nine compounds of Pd, Pt or Ir without moments, none an oxide, fluoride or chloride, HSE06 missed the measured gap by 0.3 eV on average, either way."}, "notes": ["HSE06's band edges were sought on its k-mesh, at points where the ground state's bands lie at or near their edges, and where its own levels pointed to a narrower gap. So a place that symmetry doesn't fix is usually taken from those bands, and is only rough.", "The change that spin–orbit coupling makes to the gap is from HSE06 made self-consistent with it.", "Coordinates of k are in the reciprocal axes of the conventional cell."], "caution": "The crystal's structure or ground state is in some doubt; see the notes after the results.", "values": {"band_gap_eV": 0.61, "gap_type": "indirect", "valence_top_at": "Γ", "conduction_bottom_at": "near k = (0.42, 0, 0)", "least_direct_gap_eV": 0.68, "least_direct_gap_at": "near k = (0.33, 0, 0)", "band_gap_with_spin_orbit_eV": 0.58, "least_direct_gap_with_spin_orbit_eV": 0.66}, "structure": {"cell": {"a": 12.249, "b": 4.56, "c": 11.783}, "sites": [["Ca", "4c", 0.0517, 0.25, 0.1229], ["Ca", "4c", 0.2287, 0.25, 0.799], ["Ca", "4c", 0.3805, 0.25, 0.0512], ["Pd", "4c", 0.1238, 0.25, 0.3669], ["Sb", "4c", 0.3071, 0.25, 0.4982], ["Sb", "4c", 0.492, 0.25, 0.8082]], "relaxed_in": "r²SCAN+rVV10", "starting_structure": "a calculated one from the Alexandria database"}, "ground_state": {"method": "r²SCAN+rVV10", "program": "dft", "energy_above_hull_meV_per_atom": 0, "band_gap_eV": 0.34, "band_gap_with_spin_orbit_eV": 0.32, "magnetic_order": "none"}, "notes_on_the_results": {"notes": ["At their nearest, the two edges' k-points lie 0.21 Å⁻¹ apart.", "The coupling changes the ground state's gap by at most a third, and on average narrows its direct gaps by under a third of the least one, so the bands are taken not to be inverted by it.", "The remaining notes are on the crystal's structure and ground state.", "The ground state's band edges weren't searched for again with spin–orbit coupling, so its gap with that may be too wide."]}, "run_times": {"this_property": ["HSE06 single point with band energies (24 atoms, 20 k-points, bands at 8 k-points): 59 s on 32 vCPUs (Intel Xeon).", "HSE06 single point with band energies (24 atoms, 6 k-points, bands at 8 k-points): 55 s on 16 vCPUs (Intel Xeon).", "HSE06+SOC single point with band energies (24 atoms, 20 k-points, bands at 2 k-points): 5.7 min on 32 vCPUs (Intel Xeon).", "Together these used 3.8 vCPU-hours."]}}